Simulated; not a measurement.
{"formula": "Cu2Al2TeSe3", "space_group": "C2", "property": "point defect", "of": {"defect": "Cu on Al's site"}, "method": {"name": "r²SCAN supercell at one k-point, searched from several starting structures in PBEsol, corrected for its size, and set against HSE06's band edges", "program": "VASP 6.6.1, with our DFT code for the band edges and the permittivity, and pydefect 0.10.1 for the correction", "known_error": "This sort of defect wasn't checked systematically, but donors' levels deeper than 0.1 eV were 0.4 eV from measured ones on average, and anion vacancies' 0.6 eV; formation energies were 0.5 eV off for Schottky and Frenkel pairs, nearly all in halides, and a like calculation of neutral oxygen vacancies was 0.8 eV off."}, "notes": ["Charges from +4 to −4 were calculated, in a supercell of 48 atoms whose images lie 10.7 Å apart. There, at one mean-value k-point, away from Γ, VASP relaxed 28 defect structures with PBEsol, and then, with r²SCAN, the best at each charge that the defect held. A relaxation stops, often at its first step in the second functional, once it is predicted to gain under 4 meV more in the first or 8 meV in the second, and that gain is counted. One that runs out of steps may have up to 50 meV left. The size correction (after Kumagai and Oba) uses a static permittivity of 9.1 to 9.6 by axis.", "Where Cu has a partly filled d or f shell, its levels are less sure, since r²SCAN misplaces such a shell.", "Each charge's spin was chosen at a k-point that splits degenerate levels, and in PBEsol unless another came close there, so a higher one may be the true one. Only the nearest neighbours are listed, so longer bonds may be left out.", "The remaining notes are on the crystal's structure and ground state.", "r²SCAN puts Cu's and Ag's filled d levels too high, so such a compound's gap is typically 0.6 to 1.1 eV too narrow, and can close."], "caution": "Some of these results are doubtful; see the notes after them.", "structure": {"cell": {"a": 12.59, "b": 5.707, "c": 5.71, "beta": 116.33}, "sites": [["Cu", "4c", 0.1308, 0, 0.8678], ["Al", "4c", 0.1294, 0.5241, 0.3908], ["Te", "2a", 0, 0.2559, 0], ["Se", "2b", 0, 0.7636, 0.5], ["Se", "4c", 0.25, 0.2647, 0.746]], "relaxed_in": "r²SCAN", "starting_structure": "a calculated one from the Open Quantum Materials Database"}, "values": {"host_band_gap_eV": 2.09, "stable_charges": null, "transition_levels": [{"charges": "0/-1", "above_valence_band_eV": null, "below_conduction_band_eV": null}, {"charges": "-1/-2", "above_valence_band_eV": null, "below_conduction_band_eV": null}], "formation_energy_with_fermi_level_at_valence_band_top_eV": {"0": null, "-1": null, "-2": 2.96}, "formation_energy_with_fermi_level_in_mid_gap_eV": null, "growth_for_these_energies": {"favours_the_defect": "most", "chemical_potentials_from_elements_at_0_K_eV": {"Cu": -0.05, "Al": -1.39}, "in_equilibrium_with": ["the phases into which the crystal would decompose, in its place", "solid CuAlTe₂ from the Materials Project", "solid CuTe from our own calculations"]}, "opposite_growth": {"chemical_potentials_from_elements_at_0_K_eV": {"Cu": 0.0, "Al": -1.06}, "in_equilibrium_with": ["the phases into which the crystal would decompose, in its place", "elemental Cu", "solid CuAlSe₂ from the Materials Project", "solid CuAlTe₂ from the Materials Project", "solid Al₂TeSe₂ (structure by analogy)"], "adds_to_formation_energy_eV": 0.27}, "unpaired_electrons": {"0": 2, "-1": 1, "-2": 0}}, "ground_state": {"method": "r²SCAN", "program": "our DFT code", "energy_above_hull_meV_per_atom": 16, "magnetic_order": "none"}, "notes_on_the_results": {"notes": ["Aligned by the mean electrostatic potential, HSE06's valence-band top lies 0.64 eV below r²SCAN's, and its conduction-band bottom 0.06 eV above r²SCAN's, whose gap is 1.38 eV with the supercell's settings. These values leave out spin–orbit coupling, which narrows the ground state's gap by 0.04 eV. Unless it is said below, a deep level stays put while those edges move, so its depth changes by that edge's shift.", "At a charge of 0 the hole has a wide orbital made of the band's own states, so that hole's energy is counted from the valence-band top, and moves with it from r²SCAN to HSE06. It isn't clear whether one of its orbitals shifts with a band edge from r²SCAN to HSE06, which leaves its donor level and its acceptor level unsettled.", "At a charge of −2, it has 3 Se at 2.42 Å and 1 Te at 2.56 Å, where Al had 3 Se at 2.42 Å and 1 Te at 2.60 Å. At a charge of −1, with one unpaired electron and 31% of the atoms' spin on one Cu and one Te, it has 3 Se at 2.41 Å and 1 Te at 2.57 Å, where Al had 3 Se at 2.42 Å and 1 Te at 2.60 Å. At a charge of 0, with two unpaired electrons, it has 3 Se at 2.41 Å and 1 Te at 2.57 Å, where Al had 3 Se at 2.42 Å and 1 Te at 2.60 Å.", "These energies put the crystal 16 meV per atom above its competing phases of other formulas, which is within the functional's error, so it is taken as level with them, which narrows the chemical potentials' range or fixes them.", "The following capture's numbers are only for information, and aren't settled, since the energy of one of its two charges isn't. At a charge of −2 the defect can capture a hole from the valence-band top, which frees 1.39 eV. The atoms then move, by 1.1 amu^½ Å in mass-weighted distance, and give 0.07 eV to phonons, so the emission peaks at 1.32 eV. Of that relaxation, 0.04 eV is the correction for the cell's size, mostly for the ions' polarisation beyond it. The motion and its forces are only those within the cell. They relax too little within the cell for the phonons' energy to be told from noise, but by a classical estimate the band is 0.14 eV wide at half its height at 300 K. As it came, that energy is 33 meV, for a Huang–Rhys factor of 2.1, which is only for information. The two states' parabolas cross 6.3 eV up, which is the classical barrier to capture without light. Any error in HSE06's gap passes into these energies. This isn't the light of a transition within Cu's own d or f shells, which wasn't calculated. With so little relaxation the barrier can't be told from noise either. In our tests in GaN, this method's emission peaks were 0.15 to 0.9 eV too low.", "This method gives each carrier all of its band edge's move from r²SCAN to HSE06, or none of it, though a carrier may really take a part. Carriers that several atoms near the defect share are given none, which may leave the calculated state too low at a charge of 0 and −1. Carriers in a wide orbital are given all of it, which raises the calculated state by 3.9 eV at a charge of +4, 3.2 eV at +3, 2.6 eV at +2 and 1.9 eV at +1, and may be too much. So the energy at a charge of +4, +3, +2, +1, 0 or −1 turns on that, and isn't settled. That leaves the list of stable charges, the formation energy in mid-gap and the levels (0/−1) and (−1/−2) unsettled.", "These numbers aren't settled, and are only for information. The charges that came out stable are 0, −1 and −2. With the Fermi level at the valence-band top, the formation energy came out at 4.54 eV at a charge of +4, 3.40 eV at +3, 2.59 eV at +2, 2.11 eV at +1, 1.32 eV at 0 and 1.57 eV at −1. Counted from the valence-band top, the runs put the level (0/−1) at 0.26 eV and the level (−1/−2) at 1.39 eV. In mid-gap the formation energy came out at 0.53 eV.", "With the Fermi level less than 0.61 eV below the conduction-band bottom its energy is below zero, so it would form until it had pushed the Fermi level back."]}, "run_times": {"this_property": ["Our DFT code, r²SCAN single point (8 atoms, 48 k-points): 7 s on 4 vCPUs (Intel Xeon 6975P-C).", "Our DFT code, HSE06 single point with band energies (8 atoms, 75 k-points, bands at 2 k-points): 97 s on 16 vCPUs (AMD EPYC).", "Our DFT code, r²SCAN single point with band energies (8 atoms, 5×5×5 k-mesh, bands at 4 k-points): 20 s on 4 vCPUs (AMD EPYC).", "Our DFT code, r²SCAN DFPT Γ-point phonons, permittivity and Born charges with their ground state (8 atoms, 128 k-points, further k-points of its own for the field's response): 79 s on 16 vCPUs (AMD EPYC).", "pydefect, finite-size charge corrections, 34 runs: 2 to 4 s each on 4 vCPUs (AMD EPYC), summing to 79 s.", "Its runs, timed or not, include those on the perfect crystal, and any on an element, but not those behind its hull of competing phases."]}}